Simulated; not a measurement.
{"material": "amorphous Si₄₀Y₃₂B₂₈ oxide", "family": "silicate glasses and oxynitrides", "design": {"base": "B", "second": "Si", "second_percent": 40, "third": "Y", "third_percent": 32, "fourth": null, "fourth_percent": 0, "nitrogen": 0}, "nominal_atomic_percent": {"B": 10.37, "O": 62.96, "Si": 14.81, "Y": 11.85}, "method": "One cell of this glass, which learned potentials quenched from the melt and DFT then relaxed. One cell's values scatter about the glass's. Springs kept the hot anions from pairing. So fast a quench leaves more disorder than a real glass has, and the composition may really crystallise or unmix. VASP then calculated the cells in r²SCAN+rVV10 at one k-point, without spin. A cell counts as relaxed if no force is over 0.15 eV/Å. A learned potential proposes how the ions follow a strain or a field, and directions in which it slides are pinned. That can leave one cell's modulus a fifth too high. The moduli are Voigt's averages, an upper bound. Neighbours are counted within 1.32 times the cation's usual distance to its three nearest anions, and their means are over the cations. The mean bond length averages each kind of bond's median. The formation energy is from the elements' crystals and molecules, whose runs had their own cutoff and k-meshes, with no correction. The electrons' responses are plain r²SCAN's. The spectrum is of independent electrons on a finer mesh, with the empty bands raised by HSE06's shift. Tauc's line is fitted where α is 30,000 to 200,000 per cm, and no gap is given where it ends well below the cells' lowest transitions. The index is at 633 nm, from ε∞ in a finite field, with that spectrum's dispersion.", "check_against_measurements": {"summary": "Against measurements on dense films and bulk glasses of oxides and oxynitrides, this method's mean error, and its root-mean-square error in a change, were: density 1% low and 5% (45 cases); Young's modulus 18% low and 21% (29 cases); index 1% high and 3% (34 cases); dielectric constant κ 3% low and 37% (76 cases); Tauc gap 13% low and 23% (31 cases, and 1 with no value). Over amorphous materials of all sorts, they were 1% high and 2% for 50 bond lengths, and 1% high and 13% for 53 coordination numbers. No formation energy or thermal conductivity was compared.", "properties": {"density": {"bar": "met", "least_change_taken_as_resolved": "12%"}, "Young's modulus": {"bar": "missed, with an error in a change of 21% (23% among films), against a bar of 11% and 64% for predicting no change", "least_change_taken_as_resolved": "26%"}, "refractive index": {"bar": "missed, with an error in a change of 4.1% among films, against a bar of 3.5% and 19% for predicting no change", "least_change_taken_as_resolved": "7%"}, "dielectric constant κ": {"bar": "missed, with an error in a change of 37% (45% among films), against a bar of 15% and 90% for predicting no change", "least_change_taken_as_resolved": "57%"}, "Tauc gap": {"bar": "missed, with an error in a change of 23%, against a bar of 9% and 39% for predicting no change", "least_change_taken_as_resolved": "26%"}, "mean bond length": {"bar": "missed, with an error in a change of 2.7% among films, against a bar of 2% and 22% for predicting no change", "least_change_taken_as_resolved": "4%"}, "mean coordination number": {"bar": "missed, with an error in a change of 13% (15% among films), against a bar of 10% and 69% for predicting no change", "least_change_taken_as_resolved": "17%"}}}, "atoms_in_the_cell": {"B": 10, "O": 63, "Si": 15, "Y": 12}, "density_g_per_cm3": 3.306, "youngs_modulus_gpa": 74.198, "mean_coordination": 4.568, "mean_bond_length_angstrom": 1.901, "formation_energy_ev_per_atom": -3.141, "static_dielectric_constant": 8.09, "refractive_index": 1.666, "tauc_gap_ev": 6.421, "bulk_modulus_gpa": 60.491, "shear_modulus_gpa": 28.635, "electronic_dielectric_constant": 2.73, "hse06_gap_between_levels_at_gamma_ev": 5.99, "failures": [], "structure_from_the_learned_potential": {"cubic_cell_side_angstrom": 10.944, "positions_angstrom": {"B": [[3.898, 3.968, 1.833], [7.955, 6.952, 6.856], [7.911, 8.079, 4.519], [9.34, 0.208, 9.923], [8.001, 9.145, 10.266], [1.329, 3.598, 8.201], [0.94, 3.819, 5.314], [9.824, 1.889, 3.757], [10.26, 2.784, 0.541], [1.69, 3.398, 0.905]], "O": [[6.688, 9.14, 9.998], [8.971, 6.659, 1.788], [2.374, 3.925, 7.52], [3.357, 1.395, 10.156], [6.329, 6.432, 1.246], [4.574, 3.938, 3.0], [9.319, 6.767, 6.985], [4.315, 8.417, 8.069], [1.885, 0.879, 6.264], [4.405, 1.738, 4.541], [2.058, 3.463, 4.66], [2.21, 10.02, 9.019], [0.86, 8.292, 4.354], [3.236, 7.277, 4.904], [5.361, 2.67, 8.434], [4.711, 10.435, 2.465], [2.74, 3.167, 1.735], [7.329, 0.091, 2.475], [4.729, 6.751, 10.177], [8.591, 9.701, 7.464], [4.265, 5.817, 7.745], [2.358, 7.244, 9.139], [0.072, 2.832, 5.921], [2.753, 8.499, 2.489], [7.063, 6.634, 7.825], [6.652, 2.767, 4.165], [8.506, 10.362, 10.789], [9.295, 1.907, 0.76], [9.306, 7.772, 4.444], [4.293, 4.713, 0.793], [3.72, 9.829, 0.243], [0.102, 1.515, 3.314], [8.236, 3.82, 8.268], [1.544, 4.552, 0.195], [0.624, 5.105, 5.6], [0.776, 2.318, 8.33], [7.932, 4.529, 5.626], [1.563, 8.67, 6.958], [7.841, 9.616, 4.518], [4.933, 4.223, 5.592], [0.034, 8.454, 8.926], [6.393, 4.655, 10.164], [8.798, 8.065, 10.177], [0.138, 8.786, 0.645], [7.475, 4.896, 2.997], [6.0, 1.488, 10.68], [9.946, 3.974, 10.848], [8.63, 0.961, 8.965], [9.787, 9.853, 2.607], [7.382, 7.716, 5.854], [10.641, 0.181, 10.036], [4.699, 10.939, 8.864], [2.118, 0.082, 1.997], [0.43, 4.622, 8.72], [5.408, 10.114, 6.185], [7.565, 1.074, 6.54], [0.65, 2.476, 0.846], [8.96, 0.9, 4.198], [10.776, 6.443, 10.564], [2.848, 9.991, 4.593], [9.323, 3.182, 3.753], [7.108, 7.545, 3.464], [10.29, 0.518, 6.902]], "Si": [[0.215, 4.951, 10.29], [0.588, 1.566, 6.893], [5.495, 5.63, 0.123], [8.698, 0.377, 7.383], [1.594, 8.54, 8.552], [4.908, 1.594, 9.47], [7.889, 3.877, 4.158], [3.966, 7.004, 8.779], [3.382, 10.714, 9.872], [10.399, 7.999, 10.379], [7.508, 6.412, 2.376], [8.553, 10.505, 3.354], [5.057, 3.205, 4.361], [2.469, 8.455, 4.152], [3.307, 9.926, 1.902]], "Y": [[2.262, 1.273, 3.997], [10.347, 8.575, 6.198], [10.55, 7.769, 2.637], [6.192, 4.54, 7.558], [7.757, 2.959, 10.105], [6.331, 0.468, 4.81], [0.042, 0.147, 1.237], [6.419, 8.917, 7.668], [3.022, 5.351, 5.921], [3.369, 10.088, 6.698], [6.14, 10.517, 0.813], [9.692, 4.599, 6.909]]}}, "structure_relaxed_by_dft": {"cubic_cell_side_angstrom": 10.936, "positions_angstrom": {"B": [[3.895, 3.947, 1.829], [7.957, 6.944, 6.863], [7.94, 8.07, 4.531], [9.33, 0.21, 9.916], [7.977, 9.13, 10.238], [1.351, 3.56, 8.185], [0.945, 3.812, 5.302], [9.839, 1.962, 3.727], [10.258, 2.743, 0.514], [1.699, 3.352, 0.887]], "O": [[6.658, 9.152, 9.984], [8.906, 6.718, 1.745], [2.411, 3.851, 7.511], [3.359, 1.391, 10.152], [6.246, 6.483, 1.287], [4.55, 3.94, 3.011], [9.322, 6.768, 6.995], [4.287, 8.424, 8.074], [1.855, 0.878, 6.226], [4.416, 1.73, 4.543], [2.056, 3.459, 4.636], [2.205, 10.005, 9.016], [0.849, 8.295, 4.335], [3.223, 7.28, 4.925], [5.407, 2.689, 8.484], [4.717, 10.43, 2.471], [2.746, 3.123, 1.729], [7.338, 10.92, 2.566], [4.681, 6.747, 10.183], [8.559, 9.684, 7.519], [4.26, 5.816, 7.743], [2.319, 7.226, 9.091], [0.052, 2.826, 5.889], [2.768, 8.471, 2.48], [7.054, 6.636, 7.829], [6.661, 2.788, 4.135], [8.505, 10.341, 10.786], [9.282, 1.879, 0.758], [9.305, 7.643, 4.425], [4.292, 4.681, 0.783], [3.736, 9.811, 0.238], [0.123, 1.582, 3.281], [8.244, 3.832, 8.273], [1.546, 4.526, 0.204], [0.657, 5.1, 5.632], [0.737, 2.302, 8.296], [7.933, 4.521, 5.655], [1.52, 8.703, 6.93], [8.037, 9.619, 4.654], [4.939, 4.211, 5.601], [0.009, 8.444, 8.917], [6.418, 4.693, 10.196], [8.763, 8.044, 10.135], [0.104, 8.757, 0.64], [7.439, 5.0, 3.065], [6.004, 1.468, 10.709], [9.953, 3.94, 10.813], [8.605, 0.964, 8.962], [9.852, 9.849, 2.665], [7.382, 7.697, 5.848], [10.633, 0.185, 10.014], [4.707, 0.006, 8.844], [2.123, 0.061, 1.978], [0.475, 4.614, 8.702], [5.389, 10.082, 6.141], [7.528, 1.056, 6.531], [0.664, 2.427, 0.8], [8.981, 0.971, 4.184], [10.746, 6.411, 10.551], [2.834, 9.991, 4.564], [9.317, 3.253, 3.714], [7.093, 7.676, 3.443], [10.243, 0.505, 6.868]], "Si": [[0.228, 4.928, 10.27], [0.551, 1.552, 6.855], [5.473, 5.645, 0.14], [8.66, 0.366, 7.388], [1.562, 8.541, 8.524], [4.918, 1.592, 9.489], [7.88, 3.923, 4.162], [3.937, 7.003, 8.777], [3.389, 10.694, 9.858], [10.361, 7.966, 10.359], [7.456, 6.489, 2.382], [8.628, 10.508, 3.423], [5.062, 3.205, 4.358], [2.461, 8.446, 4.141], [3.32, 9.9, 1.893]], "Y": [[2.268, 1.282, 3.958], [10.297, 8.597, 6.146], [10.545, 7.719, 2.624], [6.203, 4.552, 7.552], [7.733, 2.968, 10.094], [6.32, 0.443, 4.778], [0.057, 0.11, 1.218], [6.388, 8.91, 7.654], [3.029, 5.345, 5.933], [3.35, 10.097, 6.666], [6.178, 10.494, 0.851], [9.702, 4.606, 6.927]]}}, "run_times": ["melt and quench on the learned potential PET-MAD-S 1.6 (with VASP's single points, to correct its pressure), 6 runs (97 to 100 atoms): 5,455 to 7,340 s each on 4 vCPUs (AMD EPYC, Intel Xeon).", "r²SCAN+rVV10 relaxation in VASP, 6 runs (97 to 100 atoms): 417 to 5,673 s each on 16 vCPUs (AMD EPYC).", "r²SCAN response to a field in VASP, 4 runs (97 to 100 atoms): 742 to 2,798 s each on 16 vCPUs (AMD EPYC, Intel Xeon).", "r²SCAN+rVV10 force constants in VASP, 4 runs (97 to 100 atoms): 457 to 810 s each on 16 vCPUs (AMD EPYC).", "r²SCAN+rVV10 elastic constants in VASP, 6 runs (97 to 100 atoms): 502 to 1,386 s each on 16 vCPUs (AMD EPYC, Intel Xeon).", "HSE06 levels in VASP, 4 runs (97 to 100 atoms): 141 to 290 s each on 16 vCPUs (AMD EPYC, Intel Xeon).", "r²SCAN optical spectrum in VASP, 4 runs (97 to 100 atoms): 523 to 843 s each on 16 vCPUs (AMD EPYC, Intel Xeon).", "r²SCAN response to a field in VASP (again, by damped steps, as the Born charges had missed their sum rule) (100 atoms): 2,861 s on 16 vCPUs (AMD EPYC)."]}